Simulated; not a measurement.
{"formula": "NbFe2Ni8", "space_group": "C2/m", "property": "electric field gradients and quadrupole couplings", "method": {"name": "r²SCAN", "program": "our DFT code", "known_error": "In our tests on 74 crystals, none a known magnet or with a U, 83 quadrupole couplings lay typically 10% from the measured ones, but small ones can be far off, and in four salts with nearly degenerate d orbitals Fe's Mössbauer splittings were mostly 1.6 to 3 times too large."}, "notes": ["The gradients are for atoms at rest. Vzz is the tensor's principal value of largest size. A coupling is the size of eQVzz/h, for the isotope's tabulated quadrupole moment Q (Stone, IAEA, INDC(NDS)-0833, 2021). A site's number counts its element's sites in the structure's order.", "The gradient at Ni1, Ni2, Ni3 and Ni4 is less sure than the known error says. In our repeats of gradients over 0.3 × 10²¹ V/m² that passed our other checks, our DFT code's and VASP's sizes differed by over a quarter at 17 of 48 sites of Ni and 12 of 44 of Ir, against 4% of all others.", "The gradients are those of the magnetic state, whose order, uneven filling of the orbitals or slight distortion can give a site a gradient or an asymmetry that the structure's symmetry forbids. Where it makes a site's atoms differ, the largest is given. An NQR line leaves out the hyperfine field of that order, which would split it.", "The remaining notes are on the crystal's structure and ground state.", "r²SCAN puts the magnetic metals Cr, Fe and Co too low in energy beside many of their compounds, so one that has been made can seem unstable, most of all where that element is among its competing phases.", "r²SCAN can give a metal moments that are too large, or that the real one lacks, and can choose the wrong order."], "caution": "Some of these results are doubtful; see the notes after them.", "values": {"sites": {"Nb": {"Vzz_1e21_V_per_m2": -1.42, "asymmetry": 0.82, "Vzz_axis": "along b", "isotope": "93Nb", "quadrupole_coupling_size_MHz": 11.0, "highest_NQR_line_MHz": 1.73}, "Fe": {"Vzz_1e21_V_per_m2": -0.53, "asymmetry": 0.15}, "Ni1": {"Vzz_1e21_V_per_m2": 0.98, "asymmetry": 0.82, "isotope": "61Ni", "quadrupole_coupling_size_MHz": 3.83, "highest_NQR_line_MHz": 2.11}, "Ni2": {"Vzz_1e21_V_per_m2": -2.48, "asymmetry": 0.25, "isotope": "61Ni", "quadrupole_coupling_size_MHz": 9.71, "highest_NQR_line_MHz": 4.9}, "Ni3": {"Vzz_1e21_V_per_m2": -2.05, "asymmetry": 0.08, "isotope": "61Ni", "quadrupole_coupling_size_MHz": 8.02, "highest_NQR_line_MHz": 4.01}, "Ni4": {"Vzz_1e21_V_per_m2": -1.61, "asymmetry": 0.85, "isotope": "61Ni", "quadrupole_coupling_size_MHz": 6.31, "highest_NQR_line_MHz": 3.51}}}, "structure": {"cell": {"a": 12.862, "b": 3.561, "c": 5.677, "beta": 105.8}, "sites": [["Nb", "2a", 0, 0, 0], ["Fe", "4i", 0.2761, 0, 0.3553], ["Ni", "4i", 0.0951, 0, 0.459], ["Ni", "4i", 0.1846, 0, 0.9141], ["Ni", "4i", 0.3588, 0, 0.8101], ["Ni", "4i", 0.4546, 0, 0.2798]], "relaxed_in": "r²SCAN", "starting_structure": "a calculated one from the Alexandria database"}, "ground_state": {"method": "r²SCAN", "program": "our DFT code", "energy_above_hull_meV_per_atom": 78, "magnetic_order": "ferromagnetic"}, "notes_on_the_results": {"notes": ["By Löwdin's projections, Nb's d orbitals hold 4.52 electrons, and dxy + dx²−y² − (dxz + dyz)/2 − dz² is +0.03, with z along the axis of Vzz. These counts move charge from anions to cations, so they compare only between sites with like neighbours, and to about 0.03 electron. A positive imbalance makes Vzz more positive, but uneven p orbitals, which aren't counted, often outweigh it.", "At Fe, Ni1, Ni2, Ni3 and Ni4, a coarser mesh of k-points may change the gradient by up to a quarter, or by 0.04 × 10²¹ V/m² where it is small.", "Where the asymmetry is near 1, Vzz's sign and axis say little."]}, "run_times": {"this_property": ["Our DFT code, r²SCAN single point with electric field gradients, 2 runs (11 atoms, spin-polarised): 1.8 min (800 k-points) and 4.0 min (1,617 k-points) on 16 vCPUs (AMD EPYC).", "Our DFT code, r²SCAN single point (11 atoms, 800 k-points, spin-polarised): 2.4 min on 16 vCPUs (AMD EPYC).", "Together these used 2.2 vCPU-hours."]}}